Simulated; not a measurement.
{"material": "amorphous SiO₂/largely crystalline HfO₂ with an oxide layer of 50% La and 50% Zr", "family": "dipole layers between amorphous silica and largely crystalline hafnia", "design": {"dopant": "Zr", "codopant": "La", "share": 50}, "added_cations_1e14_per_cm2": {"La": 3.63, "Zr": 3.63}, "method": "Learned potentials made this structure. NEP89 quenched the two films, and PET-MAD relaxed them, and then, with every mass set to 25 u, melted the middle of the stack at 5000 K, held it at 3200 K for 4.5 ps, cooled it to 1400 K in 9 ps and then to 100 K, and relaxed it. r²SCAN at 500 eV (PAW, Γ point, dipole correction) then relaxed it for up to 12 steps, towards 0.12 eV/Å. Atoms tagged 0 stayed where the potentials put them, and those tagged 2 moved as one body. The undoped stacks' and crystalline oxides' values were calculated beforehand in the DFT code, with the same PAW files. A threshold shift is the vacuum step of a blank, which is the same stack with a layer of HfO₂, less this stack's.", "check_against_measurements": "This method missed its check: for six elements, differences between mean shifts were 0.32 V off, where 0.25 was allowed and predicting no change gives 0.44. That supports a large change's direction, and not its size. The other quantities are unchecked. No measured shift was compared for Zr.", "limits": "There is no silicon channel, gate metal or fixed charge, and the layer was put at the interface by hand. The potentials have no explicit long-range electrostatics. PET-MAD's energies favour large dipoles more than r²SCAN's do, so it probably exaggerates differences between layers. The slab's free faces can set its gap. The melt's height is fixed by an assumed volume for each oxide, which the added thickness mostly repeats.", "note": "This is one small glass. Its step scatters from glass to glass by 0.6 to 1.2 V, depending on the layer, so only the mean of many is a prediction. A state's shares are as the DFT code divides it among the atoms, and another division would give other shares.", "zero_of_the_shifts": "The blank only adds HfO₂ to HfO₂, which should shift nothing, yet its vacuum step lies 0.26 ± 0.05 V from that of the stack with no layer, for an unknown cause. So the zero of these shifts is unsure by about that much, and those from the blank were mostly more negative than the measured ones.", "threshold_shift_of_all_cells_V": {"mean": -0.437, "standard_error": 0.067, "cells": 128, "mean_from_the_stack_with_no_layer": -0.173}, "r2SCAN": {"vacuum_step_hafnia_less_silica_eV": -1.738, "slab_gap_eV": 4.177, "highest_filled_state_shares": {"O": 0.95, "Si": 0.03, "Hf": 0.0, "Zr": 0.0, "La": 0.02}, "lowest_empty_state_shares": {"O": 0.41, "Si": 0.0, "Hf": 0.57, "Zr": 0.0, "La": 0.01}, "threshold_shift_V": 0.179, "largest_force_left_eV_per_angstrom": 0.103, "dopants": {"La": {"effective_coordination_number": 5.08, "oxygen_bond_angstrom": 2.428, "share_of_its_oxygens_on_Si": 0.3, "share_of_its_oxygens_on_Hf": 0.6}, "Zr": {"effective_coordination_number": 4.62, "oxygen_bond_angstrom": 2.039, "share_of_its_oxygens_on_Si": 0.39, "share_of_its_oxygens_on_Hf": 0.56}}, "Si_O_Si_bridges": 41, "oxygens_on_one_Si": 14, "O_O_bonds": 0}, "structure_from_the_learned_potentials": {"cell_angstrom": [10.5, 10.5, 29.0], "elements": "O O Si O O O O Si Si O O Si O O O Si O O Si Si Si O O Si O O O Si O O Si Si O O O O O Si Si O O O Si Si O O Si O O Si O O O O O O O O O Si O Si Si O O O O Si Si O O Si O Hf O Hf O Hf Hf O O Hf Hf O O O O Hf O O O O O O O Hf O Hf O Hf O Hf O O Hf O O Hf O O O Hf O Hf O O O O O Hf O O O Hf O O O O Hf Hf O Hf Hf Hf O O O Hf O O O O O Hf O Zr O O O La O O O O La O Zr La O O O O Zr Zr La O", "tags": "0111010001010011100100100000110011000100101011101110101000011010111101111122111211212222112221121111121221112222222211111211121212211212222112221111111111111111111111", "positions_angstrom": [[2.293, 9.936, 7.0], [9.056, 0.55, 11.021], [0.671, 8.324, 13.693], [2.67, 6.006, 10.056], [10.026, 10.475, 7.205], [5.204, 4.361, 14.991], [7.614, 9.796, 5.896], [3.198, 8.731, 6.405], [0.568, 2.601, 8.473], [8.52, 2.973, 11.924], [9.346, 1.275, 5.108], [5.857, 0.701, 16.66], [1.461, 1.271, 8.48], [9.196, 4.045, 5.239], [6.284, 4.448, 10.243], [6.285, 5.9, 9.589], [0.807, 8.073, 12.041], [6.15, 9.936, 8.052], [1.002, 10.329, 7.899], [7.76, 7.196, 11.535], [3.392, 6.002, 7.281], [3.493, 7.612, 7.558], [7.767, 8.797, 11.506], [0.441, 7.893, 5.605], [5.853, 1.203, 6.09], [0.282, 7.858, 7.247], [1.754, 5.787, 7.348], [6.083, 5.442, 6.547], [7.627, 6.702, 10.018], [6.432, 0.398, 10.602], [0.398, 6.431, 8.057], [9.341, 2.633, 6.029], [9.243, 6.621, 11.958], [3.29, 3.502, 10.751], [2.081, 8.043, 5.333], [0.166, 2.857, 6.931], [4.703, 9.292, 5.924], [2.85, 4.449, 9.544], [6.062, 10.117, 6.435], [10.09, 9.16, 5.024], [3.084, 6.693, 15.853], [6.029, 2.026, 8.551], [2.044, 5.825, 13.129], [9.2, 10.286, 5.8], [1.43, 9.51, 9.287], [1.431, 3.85, 9.028], [2.79, 9.918, 10.14], [9.614, 5.577, 7.461], [9.279, 1.782, 14.843], [7.656, 10.401, 11.579], [9.798, 2.497, 9.478], [6.267, 6.156, 7.99], [8.368, 7.536, 16.845], [4.55, 5.86, 6.08], [4.059, 0.187, 9.396], [10.116, 6.56, 5.093], [7.469, 5.895, 5.774], [5.995, 3.833, 6.551], [8.076, 2.392, 7.008], [5.646, 0.528, 9.177], [9.83, 7.015, 19.33], [9.087, 5.544, 5.885], [9.548, 2.098, 11.022], [3.85, 4.76, 8.251], [3.33, 8.53, 10.753], [3.351, 6.54, 12.48], [5.122, 6.761, 10.37], [3.642, 6.984, 10.91], [6.465, 2.39, 7.033], [0.39, 2.42, 11.948], [0.201, 6.681, 9.654], [0.202, 6.733, 11.274], [6.389, 4.6, 20.33], [8.112, 0.273, 19.906], [4.637, 0.505, 21.967], [8.129, 1.767, 23.546], [0.999, 6.709, 14.136], [1.064, 5.994, 19.857], [2.788, 3.485, 18.507], [6.375, 2.918, 23.975], [4.784, 4.783, 18.25], [6.54, 8.22, 17.628], [9.875, 4.353, 22.443], [9.545, 1.486, 19.209], [4.637, 5.755, 21.961], [9.882, 0.476, 23.92], [1.126, 0.51, 21.962], [4.631, 7.014, 23.543], [1.487, 2.011, 18.522], [8.0, 9.416, 18.47], [9.885, 8.168, 23.973], [8.133, 8.483, 22.16], [4.634, 8.482, 22.154], [6.276, 9.715, 20.384], [4.593, 1.316, 15.857], [4.63, 1.767, 23.546], [4.364, 2.239, 18.875], [4.625, 6.262, 19.711], [1.119, 9.563, 18.291], [6.267, 3.256, 18.761], [7.53, 0.286, 13.136], [1.127, 1.768, 23.544], [10.416, 4.257, 15.528], [1.126, 3.234, 22.153], [1.128, 7.018, 23.54], [2.928, 10.292, 20.215], [6.14, 7.034, 15.907], [1.395, 5.52, 16.087], [6.386, 0.477, 23.917], [4.629, 3.229, 22.151], [2.879, 5.725, 23.905], [9.882, 9.605, 22.446], [8.125, 5.76, 21.962], [2.878, 4.348, 22.44], [8.127, 3.234, 22.155], [1.121, 5.758, 21.959], [6.828, 1.908, 17.216], [2.032, 2.093, 14.081], [6.693, 6.968, 19.274], [3.71, 2.87, 14.861], [0.682, 7.348, 16.779], [2.879, 8.165, 23.971], [6.605, 1.718, 19.959], [4.797, 0.468, 19.84], [6.852, 6.519, 12.688], [6.38, 5.725, 23.919], [9.946, 4.642, 20.365], [6.379, 8.167, 23.976], [9.817, 8.573, 17.82], [6.385, 9.6, 22.448], [8.137, 0.51, 21.964], [0.993, 0.422, 19.724], [8.254, 5.639, 19.774], [6.378, 4.352, 22.445], [8.018, 4.236, 18.286], [9.877, 2.919, 23.973], [2.879, 0.476, 23.913], [8.131, 7.015, 23.547], [2.878, 2.917, 23.971], [2.833, 4.492, 20.251], [4.605, 7.451, 17.983], [1.132, 8.485, 22.149], [9.876, 5.726, 23.915], [2.882, 9.601, 22.446], [1.715, 9.203, 14.501], [2.536, 2.148, 12.132], [8.222, 4.384, 14.012], [4.396, 2.572, 13.004], [9.897, 9.752, 20.362], [6.338, 3.957, 12.422], [6.797, 10.08, 15.889], [9.598, 8.675, 14.089], [0.969, 5.423, 11.948], [1.232, 4.951, 18.112], [2.594, 8.845, 16.618], [2.427, 0.376, 11.383], [8.595, 10.358, 14.871], [8.16, 6.53, 14.711], [5.251, 10.196, 17.866], [2.783, 7.031, 19.849], [9.65, 10.249, 16.561], [2.375, 4.644, 14.131], [9.822, 3.293, 13.714], [4.713, 5.728, 16.331], [9.633, 2.526, 17.24], [2.944, 3.996, 16.528]]}, "structure_after_r2SCAN": {"cell_angstrom": [10.5, 10.5, 29.0], "elements": "O O Si O O O O Si Si O O Si O O O Si O O Si Si Si O O Si O O O Si O O Si Si O O O O O Si Si O O O Si Si O O Si O O Si O O O O O O O O O Si O Si Si O O O O Si Si O O Si O Hf O Hf O Hf Hf O O Hf Hf O O O O Hf O O O O O O O Hf O Hf O Hf O Hf O O Hf O O Hf O O O Hf O Hf O O O O O Hf O O O Hf O O O O Hf Hf O Hf Hf Hf O O O Hf O O O O O Hf O Zr O O O La O O O O La O Zr La O O O O Zr Zr La O", "tags": "0111010001010011100100100000110011000100101011101110101000011010111101111122111211212222112221121111121221112222222211111211121212211212222112221111111111111111111111", "positions_angstrom": [[2.293, 9.936, 7.0], [9.105, 0.5, 10.936], [0.901, 8.351, 13.592], [2.683, 6.031, 10.016], [10.026, 10.475, 7.205], [5.388, 4.282, 14.78], [7.614, 9.796, 5.896], [3.198, 8.731, 6.405], [0.568, 2.601, 8.473], [8.613, 2.927, 11.892], [9.346, 1.275, 5.108], [6.086, 0.638, 16.474], [1.461, 1.271, 8.48], [9.196, 4.045, 5.239], [6.392, 4.425, 10.198], [6.362, 5.88, 9.573], [0.981, 8.068, 11.947], [6.15, 9.936, 8.052], [1.002, 10.329, 7.899], [7.811, 7.21, 11.495], [3.392, 6.002, 7.281], [3.493, 7.612, 7.558], [7.745, 8.805, 11.497], [0.441, 7.893, 5.605], [5.853, 1.203, 6.09], [0.282, 7.858, 7.247], [1.754, 5.787, 7.348], [6.083, 5.442, 6.547], [7.696, 6.708, 9.983], [6.454, 0.406, 10.594], [0.398, 6.431, 8.057], [9.341, 2.633, 6.029], [9.325, 6.722, 11.941], [3.315, 3.535, 10.737], [2.081, 8.043, 5.333], [0.166, 2.857, 6.931], [4.703, 9.292, 5.924], [2.847, 4.46, 9.53], [6.062, 10.117, 6.435], [10.09, 9.16, 5.024], [3.345, 6.652, 15.633], [6.029, 2.026, 8.551], [2.143, 5.799, 13.019], [9.2, 10.286, 5.8], [1.44, 9.509, 9.279], [1.427, 3.851, 9.033], [2.82, 9.915, 10.103], [9.614, 5.577, 7.461], [9.512, 1.818, 14.776], [7.696, 10.41, 11.548], [9.784, 2.497, 9.444], [6.267, 6.156, 7.99], [8.67, 7.498, 16.7], [4.55, 5.86, 6.08], [4.061, 0.244, 9.378], [10.116, 6.56, 5.093], [7.469, 5.895, 5.774], [5.995, 3.833, 6.551], [8.076, 2.392, 7.008], [5.657, 0.535, 9.172], [10.098, 6.991, 19.173], [9.087, 5.544, 5.885], [9.606, 2.042, 10.976], [3.85, 4.76, 8.251], [3.439, 8.536, 10.638], [3.427, 6.558, 12.4], [5.186, 6.714, 10.348], [3.706, 6.99, 10.833], [6.465, 2.39, 7.033], [0.47, 2.35, 11.873], [0.208, 6.687, 9.636], [0.278, 6.756, 11.238], [6.658, 4.576, 20.105], [8.387, 0.27, 19.683], [4.919, 0.498, 21.739], [8.411, 1.76, 23.318], [1.158, 6.724, 14.049], [1.335, 5.96, 19.627], [3.06, 3.455, 18.309], [6.657, 2.911, 23.746], [5.058, 4.751, 18.024], [6.827, 8.193, 17.407], [10.157, 4.345, 22.215], [9.838, 1.48, 19.034], [4.918, 5.748, 21.733], [10.164, 0.469, 23.692], [1.408, 0.503, 21.734], [4.913, 7.007, 23.315], [1.772, 1.984, 18.296], [8.259, 9.381, 18.289], [10.166, 8.161, 23.744], [8.414, 8.476, 21.931], [4.916, 8.474, 21.926], [6.551, 9.711, 20.168], [4.808, 1.21, 15.662], [4.912, 1.76, 23.318], [4.63, 2.215, 18.667], [4.928, 6.235, 19.473], [1.416, 9.576, 18.082], [6.532, 3.228, 18.534], [7.655, 0.337, 13.097], [1.408, 1.76, 23.316], [10.603, 4.346, 15.356], [1.408, 3.227, 21.925], [1.41, 7.011, 23.311], [3.204, 10.275, 20.014], [6.44, 6.966, 15.716], [1.643, 5.512, 15.938], [6.668, 0.47, 23.689], [4.911, 3.222, 21.923], [3.16, 5.718, 23.677], [10.164, 9.597, 22.218], [8.407, 5.753, 21.734], [3.159, 4.341, 22.212], [8.408, 3.226, 21.927], [1.402, 5.751, 21.731], [7.034, 1.866, 17.0], [2.184, 2.052, 14.026], [6.96, 6.945, 19.078], [3.904, 2.784, 14.731], [0.995, 7.315, 16.707], [3.161, 8.158, 23.743], [6.879, 1.71, 19.745], [5.066, 0.453, 19.627], [6.948, 6.484, 12.642], [6.662, 5.718, 23.691], [10.212, 4.61, 20.143], [6.661, 8.159, 23.748], [10.106, 8.573, 17.679], [6.667, 9.593, 22.22], [8.419, 0.502, 21.736], [1.268, 0.413, 19.51], [8.53, 5.622, 19.557], [6.66, 4.345, 22.217], [8.287, 4.215, 18.066], [10.159, 2.912, 23.744], [3.161, 0.468, 23.685], [8.413, 7.008, 23.319], [3.16, 2.909, 23.743], [3.093, 4.455, 20.042], [4.894, 7.416, 17.744], [1.413, 8.477, 21.921], [10.158, 5.719, 23.687], [3.164, 9.593, 22.218], [1.987, 9.192, 14.373], [2.628, 2.111, 12.068], [8.37, 4.379, 13.935], [4.52, 2.483, 12.873], [10.174, 9.724, 20.122], [6.457, 3.948, 12.392], [7.038, 9.992, 15.761], [9.848, 8.745, 13.972], [0.996, 5.41, 11.903], [1.429, 4.845, 17.918], [2.927, 8.811, 16.469], [2.452, 0.316, 11.385], [8.842, 10.393, 14.768], [8.482, 6.531, 14.551], [5.474, 10.152, 17.684], [3.06, 6.975, 19.568], [9.895, 10.23, 16.431], [2.514, 4.597, 13.971], [9.969, 3.31, 13.599], [4.98, 5.696, 16.099], [9.993, 2.635, 17.113], [3.194, 3.982, 16.35]]}, "run_times": ["melt and quench of 2 cells with the learned potential PET-MAD, 64 runs (166 atoms): 2,901 to 5,282 s each on 4 vCPUs (AMD EPYC, Intel Xeon).", "r²SCAN relaxation, 128 runs (166 atoms): 140 to 1,942 s each on 16 vCPUs (AMD EPYC, Intel Xeon).", "HSE06 single point, 4 runs (166 atoms): 425 to 568 s each on 16 vCPUs (AMD EPYC)."]}